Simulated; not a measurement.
{"formula": "Ca5Pt2Au2", "space_group": "Cmce", "property": "plasma frequency and Fermi velocity", "method": {"name": "r²SCAN", "program": "The DFT code and BoltzTraP2 26.3.1", "known_error": "In our tests on 28 metals, its plasma frequencies missed the measured ones by 13% in the median and were mostly too high, most of all in the magnets Fe and FeSn, at 1.7 and 2.6 times the measured."}, "notes": ["BoltzTraP2 interpolated the bands from 620 irreducible k-points. The sums over the Fermi surface are at 300 K, without spin–orbit coupling. The plasma frequency is Drude's, unscreened. All electrons are taken to have one mean free path λ, which isn't calculated. Correlations that make electrons heavier are left out."], "values": {"plasma_frequency_eV": 2.84, "rms_fermi_velocity_1e5_m_per_s": 3.95, "resistivity_times_mean_free_path_1e-16_ohm_m2": 26.7, "lowest_plasma_frequency_eV": 2.74, "highest_plasma_frequency_eV": 2.97, "resistivity_times_mean_free_path_along_best_axis_1e-16_ohm_m2": 24.3, "resistivity_times_mean_free_path_along_worst_axis_1e-16_ohm_m2": 28.2}, "structure": {"cell": {"a": 15.164, "b": 7.698, "c": 7.736}, "sites": [["Ca", "4a", 0, 0, 0], ["Ca", "16g", 0.1315, 0.1712, 0.3322], ["Pt", "8f", 0, 0.1257, 0.6262], ["Au", "8d", 0.2049, 0, 0]], "relaxed_in": "r²SCAN", "starting_structure": "a calculated one from the Alexandria database"}, "ground_state": {"method": "r²SCAN", "program": "dft", "energy_above_hull_meV_per_atom": 18, "magnetic_order": "none"}, "notes_on_the_results": {"notes": ["The plasma frequency is 2.97 eV along c, 2.81 along a and 2.74 along b, with a root mean square of 2.84. On their own k-mesh, these sums have 0.50 states per eV and atom at the Fermi level.", "The resistivity times λ is 24.3 × 10⁻¹⁶ Ω m² along c, 28.1 along a and 28.2 along b, with a harmonic mean of 26.7."]}, "run_times": {"this_property": ["r²SCAN single point with band energies, 7 runs (18 atoms, 96 k-points): from 15 s (bands at 39 k-points) to 43 s (bands at 320 k-points) on 16 vCPUs (AMD EPYC), summing to 3.8 min.", "BoltzTraP2, band interpolation and Boltzmann transport, 4 runs (18 atoms, 7 bands): from 3 s (39 irreducible k-points) to 6 s (620 irreducible k-points) on 4 vCPUs (AMD EPYC), summing to 15 s.", "Together these used 62 vCPU-minutes."]}}